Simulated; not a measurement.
{"formula": "SrIrGaAl3", "space_group": "Pmma", "property": "Bader charges", "method": {"name": "r²SCAN, with Bader's analysis of the density", "program": "our DFT code", "known_error": "In our tests on over 100 crystals, our DFT code's and VASP's mean charges of an element differed by 0.01 e in the median, and by about 0.3 e at most, in perchlorates, where our DFT code's match a calculation with all the electrons."}, "notes": ["Sites are numbered by element in the order of the structure's list, and are given only where an element's atoms differ by 0.05 e or more.", "A Bader charge is not an oxidation state: in a salt it's usually smaller, and in an alloy it also counts how the atoms share the space.", "Our own script averages the atoms' charges, and gives any maximum of the density on a bond between two like atoms of a non-metal or metalloid to those atoms.", "Electrons between the atoms, as in an electride, count as an atom's unless the density has a maximum there.", "The values leave out spin–orbit coupling."], "structure": {"cell": {"a": 7.839, "b": 4.126, "c": 7.313}, "sites": [["Sr", "2e", 0.25, 0, 0.3897], ["Ir", "2e", 0.25, 0, 0.8167], ["Ga", "2f", 0.25, 0.5, 0.0634], ["Al", "2a", 0, 0, 0], ["Al", "4j", 0.0728, 0.5, 0.7201]], "relaxed_in": "r²SCAN", "starting_structure": "a calculated one from the Open Quantum Materials Database"}, "values": {"mean_charges_e": {"Sr": 1.31, "Ir": -4.34, "Ga": -0.56, "Al": 1.2}, "charges_of_unlike_sites_e": {"Al1": 1.76, "Al2": 0.92}, "mean_basin_volumes_Å3": {"Sr": 19.0, "Ir": 37.8, "Ga": 21.1, "Al": 13.5}}, "ground_state": {"method": "r²SCAN", "program": "our DFT code", "energy_above_hull_meV_per_atom": 86, "magnetic_order": "none"}, "run_times": {"this_property": ["Our DFT code, r²SCAN single point with Bader charges (12 atoms, 360 k-points): 67 s on 4 vCPUs (Intel Xeon)."]}}